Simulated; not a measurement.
{"formula": "LaAsO3", "space_group": "P2_1/c", "property": "band gap", "method": {"name": "HSE06, without phonons or spin–orbit coupling, but for the values that name the coupling", "program": "dft"}, "notes": ["Coordinates of k are in the reciprocal axes of the conventional cell."], "structure": {"cell": {"a": 6.48, "b": 7.035, "c": 8.512, "beta": 128.62}, "sites": [["La", "4e", 0.1473, 0.1443, 0.3708], ["As", "4e", 0.3687, 0.6701, 0.6146], ["O", "4e", 0.086, 0.6762, 0.9774], ["O", "4e", 0.2104, 0.0192, 0.9439], ["O", "4e", 0.3728, 0.6039, 0.816]], "relaxed_in": "r²SCAN", "starting_structure": "a calculated one from the Alexandria database"}, "values": {"band_gap_eV": 4.92, "gap_type": "direct", "valence_top_at": "zone-boundary point k = (0.5, 0, 0)", "conduction_bottom_at": "zone-boundary point k = (0.5, 0, 0)", "least_direct_gap_eV": 4.92, "band_gap_with_spin_orbit_eV": 4.93}, "ground_state": {"method": "r²SCAN", "program": "dft", "energy_above_hull_meV_per_atom": 0, "band_gap_eV": 3.95, "magnetic_order": "none"}, "notes_on_the_results": {"notes": ["The gap with spin–orbit coupling is HSE06's, plus the 0.01 eV that the coupling adds to the gap in r²SCAN on this structure."], "on_the_method": {"known_error": "In our tests on crystals other than halides to which it gave 4 to 6 eV, HSE06 missed 14 measured band gaps by 0.4 eV on average, nearly always too narrow, and 28 edges of absorption by as much, either way."}}, "run_times": {"this_property": ["HSE06 single point with band energies (20 atoms, 3×3×3 k-mesh, bands at 8 k-points): 39 s on 16 vCPUs (AMD EPYC).", "r²SCAN+SOC single point with band energies (20 atoms, 36 k-points, with a search for the band edges over many further k-points): 33 s on 16 vCPUs (AMD EPYC).", "Together these used 19 vCPU-minutes.", "Of these, the runs added for a study of the band edges with spin–orbit coupling (methods run: r²SCAN+SOC) used 8.8 vCPU-minutes.", "A calculation may also rest on runs that weren't added for it."]}}